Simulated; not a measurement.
{"formula": "RbKAs2O6", "space_group": "C2/c", "property": "effective masses", "method": {"name": "r²SCAN without spin–orbit coupling or phonons, as the bare bands' conductivity masses, averaged over each edge's carriers at 300 K", "program": "The DFT code and BoltzTraP2 26.3.1", "known_error": "We have no test on bands as narrow as its holes', whose masses depend strongly on the functional, and whose real carriers often hop as small polarons, while in our tests the electrons' masses of 12 semiconductors were 8% off HSE06's."}, "notes": ["A carrier's mass is the harmonic mean over directions.", "The distance to the next band is the least at one k-point, among the states within 0.1 eV of the edge.", "Coordinates of k are in the reciprocal axes of the conventional cell.", "The remaining notes are on the crystal's structure and ground state.", "The gap in r²SCAN is typically 20 to 30% too narrow, by our tests."], "values": {"electron_mass_mₑ": 0.58, "electron_masses_by_direction_mₑ": {"at 4° from the normal to the ab plane": 0.51, "along b": 0.62, "at 4° from a": 0.65}, "electron_density_of_states_mass_mₑ": 0.57, "effective_density_of_conduction_states_at_300_K_per_cm3": 1.1e+19, "conduction_bottom_at": "Γ", "distance_to_the_next_conduction_band_eV": 0.96, "hole_mass_mₑ": 9.0, "hole_masses_by_direction_mₑ": {"at 3° from the normal to the bc plane": 3.7, "along b": 28, "at 3° from c": 35}, "hole_density_of_states_mass_mₑ": 9.5, "effective_density_of_valence_states_at_300_K_per_cm3": 7.4e+20, "valence_top_at": "zone-boundary point k = (0, 1, 0)", "distance_to_the_next_valence_band_eV": 0.0}, "structure": {"cell": {"a": 11.554, "b": 11.601, "c": 5.033, "beta": 89.99}, "sites": [["Rb", "4e", 0, 0.1856, 0.25], ["K", "4e", 0, 0.6102, 0.25], ["As", "8f", 0.233, 0.0877, 0.7808], ["O", "8f", 0.1254, 0.4046, 0.2356], ["O", "8f", 0.1463, 0.1968, 0.7298], ["O", "8f", 0.1854, 0.0332, 0.092]], "relaxed_in": "r²SCAN", "starting_structure": "a calculated one from the Alexandria database"}, "ground_state": {"method": "r²SCAN", "program": "dft", "energy_above_hull_meV_per_atom": 6, "magnetic_order": "none"}, "run_times": {"this_property": ["r²SCAN single point with band energies, 5 runs (20 atoms, 24 k-points): from 13 s (bands at 46 k-points) to 40 s (bands at 320 k-points) on 16 vCPUs (Intel Xeon), summing to 2.1 min.", "BoltzTraP2, band interpolation and Boltzmann transport (20 atoms, 9 bands, 493 irreducible k-points): 6 s on 4 vCPUs (AMD EPYC).", "Together these used 34 vCPU-minutes."]}}